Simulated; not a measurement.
{"formula": "Ba5Sb2AsO", "space_group": "Cmc2_1", "property": "electric field gradients and quadrupole couplings", "method": {"name": "r²SCAN+rVV10", "program": "dft", "known_error": "In our tests on 74 crystals, none a known magnet or with a U, 83 quadrupole couplings lay typically 10% from the measured ones, but small ones can be far off, and in four salts with nearly degenerate d orbitals Fe's Mössbauer splittings were mostly 1.6 to 3 times too large."}, "notes": ["The gradients are for atoms at rest. Vzz is the tensor's principal value of largest size. A coupling is the size of eQVzz/h, for the isotope's tabulated quadrupole moment Q (Stone, IAEA, INDC(NDS)-0833, 2021). A site's number counts its element's sites in the structure's order.", "Spin–orbit coupling is left out, which can move the gradients at and beside Sb. In our tests it moved some heavy elements' by next to nothing, and Bi's in Bi₂Se₃ by over half.", "The gradients are those of the magnetic state, whose order, uneven filling of the orbitals or slight distortion can give a site a gradient or an asymmetry that the structure's symmetry forbids. Where it makes a site's atoms differ, the largest is given. An NQR line leaves out the hyperfine field of that order, which would split it.", "The remaining notes are on the crystal's structure and ground state.", "r²SCAN+rVV10 can choose the wrong magnetic order, or give one to a crystal that really has none."], "caution": "Some of these results are doubtful; see the notes after them.", "values": {"sites": {"Ba1": {"Vzz_1e21_V_per_m2": 4.99, "asymmetry": 0.95, "isotope": "137Ba", "quadrupole_coupling_size_MHz": 28.5, "highest_NQR_line_MHz": 16.2}, "Ba2": {"Vzz_1e21_V_per_m2": -3.44, "asymmetry": 0.04, "isotope": "137Ba", "quadrupole_coupling_size_MHz": 19.6, "highest_NQR_line_MHz": 9.81}, "Ba3": {"Vzz_1e21_V_per_m2": 3.07, "asymmetry": 0.29, "isotope": "137Ba", "quadrupole_coupling_size_MHz": 17.5, "highest_NQR_line_MHz": 8.87}, "Ba4": {"Vzz_1e21_V_per_m2": 7.24, "asymmetry": 0.58, "isotope": "137Ba", "quadrupole_coupling_size_MHz": 41.3, "highest_NQR_line_MHz": 21.8}, "Ba5": {"Vzz_1e21_V_per_m2": -16.1, "asymmetry": 0.38, "isotope": "137Ba", "quadrupole_coupling_size_MHz": 92.1, "highest_NQR_line_MHz": 47.2}, "Sb1": {"Vzz_1e21_V_per_m2": 32.2, "asymmetry": 0.12, "isotope": "121Sb", "quadrupole_coupling_size_MHz": 423, "highest_NQR_line_MHz": 127}, "Sb2": {"Vzz_1e21_V_per_m2": -3.01, "asymmetry": 0.85, "isotope": "121Sb", "quadrupole_coupling_size_MHz": 39.5, "highest_NQR_line_MHz": 10.7}, "As": {"Vzz_1e21_V_per_m2": 19.2, "asymmetry": 0.11, "Vzz_axis": "at 70° to its shortest bond (to Ba)", "isotope": "75As", "quadrupole_coupling_size_MHz": 145, "highest_NQR_line_MHz": 72.5}, "O": {"Vzz_1e21_V_per_m2": -2.45, "asymmetry": 0.39, "isotope": "17O", "quadrupole_coupling_size_MHz": 1.51, "highest_NQR_line_MHz": 0.442}}}, "structure": {"cell": {"a": 5.092, "b": 19.444, "c": 12.717}, "sites": [["Ba", "4a", 0, 0.0465, 0], ["Ba", "4a", 0, 0.1385, 0.2817], ["Ba", "4a", 0, 0.142, 0.6629], ["Ba", "4a", 0, 0.2396, 0.9478], ["Ba", "4a", 0, 0.4976, 0.2319], ["Sb", "4a", 0, 0.3262, 0.6031], ["Sb", "4a", 0, 0.4143, 0.9763], ["As", "4a", 0, 0.3425, 0.3431], ["O", "4a", 0, -0.0149, 0.6953]], "relaxed_in": "r²SCAN+rVV10", "starting_structure": "a calculated one from the Alexandria database"}, "ground_state": {"method": "r²SCAN+rVV10", "program": "dft", "energy_above_hull_meV_per_atom": 78, "magnetic_order": "antiferromagnetic"}, "notes_on_the_results": {"notes": ["Among the atoms of As, Vzz lies along 2 different directions.", "By Löwdin's projections, As's p orbital along the axis of Vzz holds 1.11 electrons, and the two across it 1.39 each on average. These counts move charge from anions to cations, so they compare only between sites with like neighbours, and to about 0.03 electron. In our tests such counts followed large changes of a gradient, but not always those of about 10%.", "Where the asymmetry is near 1, Vzz's sign and axis say little.", "The remaining notes are on the crystal's structure and ground state.", "The crystal's relaxation moved far from the starting structure.", "In r²SCAN+rVV10, a gap as narrow as this crystal's is often half the real one, or less."]}, "run_times": {"this_property": ["r²SCAN+rVV10 single point with electric field gradients (36 atoms, 72 k-points, spin-polarised): 11 min on 16 vCPUs (AMD EPYC).", "r²SCAN+rVV10 single point (36 atoms, 72 k-points, spin-polarised): 14 min on 16 vCPUs (AMD EPYC).", "Together these used 6.5 vCPU-hours."]}}